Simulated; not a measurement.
{"material": "P6₃/mmc V₂AlC(0001) on Pnma Ir₃Si₄(100)", "family": "joints between two conductors", "design": {"substrate": "Ir3Si4", "film": "V2AlC", "fit": 1}, "method": "One abrupt interface between two stoichiometric slabs in vacuum, at 0 K, with the film strained to the substrate. Indices are on the axes of each space group's standard setting. Each crystal was relaxed beforehand in r²SCAN+rVV10 in VASP. The learned potential PET-MAD ranked its faces and endings, and with D3 chose the arrangement, and but for magnetic metals and some other magnets set the film's thinning and inner displacements and each slab's far face, which DFT holds as they are. r²SCAN+rVV10 in our DFT code (PAW, 480 eV, dipole correction) relaxed up to 6 Å on each side of the interface, and the same atoms of each slab alone, for up to three pairs of endings. The values are those of the pair with the highest work of separation less the cost of its two cuts, which is the potential's less what the bare slabs gain in DFT.", "check_against_measurements": {"summary": "The works were compared with published values for 30 pairs. The 6 pairs of solid elements, whose values rest on estimated surface energies, were 0.27 J/m² off (root mean square), but the 24 of a metal on a carbide, nitride or boride, mostly measured as liquid drops and then raised by 28% (the median by which the solid metals' calculated surface energies exceed their liquids' measured surface tensions), were 1.3 J/m² too high on average, and their differences hardly beat predicting none (1.15 against 1.26 J/m²). The work functions of 41 faces, nearly all of elements, were 0.31 eV off, and 0.11 eV too low on average. Works between other compounds, and the distance, are unchecked. About a fifth of the library was added after this comparison: most of its magnets, ordered alloys and semimetals, every crystal of over 24 atoms, and those with Pr, Nd or a noble gas.", "properties": {"work of separation": {"bar": "missed, with an error in a change of 1.18 J/m², against a bar of 0.45 and 1.44 for predicting no change", "least_change_taken_as_resolved": "1.45 J/m²"}, "contact potential": {"bar": "missed, with an error in a change of 0.41 eV, against a bar of 0.30 and 0.82 for predicting no change", "least_change_taken_as_resolved": "0.45 eV"}}}, "warnings": ["Only those faces of Ir₃Si₄ that have small cells were tried, so it may have one of lower energy.", "Nothing tests how far the two crystals would react in time, or whether this interface could be grown. Other faces, endings or oxygen contents can give very different values."], "substrate": {"formula": "Ir3Si4", "space_group": "Pnma", "lattice_lengths_A": [18.859, 3.691, 5.79], "face": "(100)", "cells_in_the_ending": 1, "outer_planes_before_relaxing": "Si, Ir₂ at 1.0 Å, Si at 1.6 Å, Si at 2.6 Å", "on_the_relaxed_bare_face": "each element's outermost atom lies at a depth of 0.0 Å for Si and 0.9 Å for Ir", "bare_work_function_eV": 4.86}, "film": {"formula": "V2AlC", "space_group": "P6_3/mmc", "lattice_lengths_A": [2.88, 2.88, 13.097], "face": "(0001)", "cells_in_the_ending": 1, "outer_planes_before_relaxing": "V, C at 1.1 Å, V at 2.3 Å", "on_the_relaxed_bare_face": "each element's outermost atom lies at a depth of 0.0 Å for V, 1.0 Å for C and 4.4 Å for Al", "note": "The lattice lengths are the unstrained crystal's, and the bare levels the strained film's.", "bare_work_function_eV": 4.91}, "fit": "12 cells of V₂AlC(0001) on 4 of Ir₃Si₄(100), with [11-20] along [001], in 85.5 Å² and 208 atoms; the film is strained by +0.5% and −1.3% in the plane and +0.2% along its normal", "values": {"work_of_separation_J_per_m2": 4.49, "shortest_distance_across_A": 2.25, "contact_potential_eV": 0.05}, "standard_errors": {"work_of_separation_J_per_m2": 0.17, "contact_potential_eV": 0.09, "shortest_distance_across_A": 0.06}, "definitions": {"work_of_separation_J_per_m2": "The energy to part the interface into two relaxed slabs, with the film still strained.", "shortest_distance_across_A": "The shortest distance between an atom of the substrate and one of the film.", "contact_potential_eV": "The film's work function less the substrate's, on the bare faces that join.", "standard_errors": "Rough allowances for tied endings, a field in a slab, charge in r²SCAN's bands or a semimetal's gap on the k-mesh. They aren't statistical, and leave out the method's own error."}, "search": ["the learned potential PET-MAD, with D3's dispersion, relaxed 48 placings of 6 pairs of endings, and has a work of separation of 5.03 J/m² for this one", "Ir₃Si₄ ends, before relaxing and in one cell of its face, in Si, Ir₂ at 1.0 Å, Si at 1.6 Å, Si at 2.6 Å", "V₂AlC ends, before relaxing and in one cell of its face, in V, C at 1.1 Å, V at 2.3 Å"], "other_endings": ["in the same DFT with Ir₃Si₄ ending in Si, Ir at 0.3 Å, Ir at 1.5 Å, Si at 1.9 Å, which ranks 0.18 J/m² behind: contact potential +0.23 eV and work of separation 4.16 J/m², with a bare work function of 4.69 eV for Ir₃Si₄ and V–Si nearest across (its joined cell's furthest atom, of Si, moved 1.35 Å; less sure, for a rearranged joined cell)", "in the same DFT with Ir₃Si₄ ending in Si, Si at 1.0 Å, Ir₂ at 1.6 Å, Si at 2.6 Å, which ranks 0.24 J/m² behind: contact potential +0.43 eV and work of separation 4.10 J/m², with a bare work function of 4.48 eV for Ir₃Si₄ and V–Si nearest across (its joined cell's furthest atom, of Ir, moved 0.95 Å)", "another pair of endings ties with the first, in this ranking or in the potential's alone, so its values could have come first"], "bonding": "shortest distance across 2.25 Å (V–Si, the film's atom first); contacts within 1.17 times their covalent radii and 0.7 Å of both atoms' shortest: V–Si 11.7 per nm² at 2.25–3.00 Å, V–Ir 17.5 per nm² at 2.67–3.34 Å", "structure": {"cell_A": [[0.0, 5.79, 0.0], [-14.764, 0.0, 0.0], [0.0, 0.0, 44.8]], "symbols": "Si Ir Ir Si Si Si Ir Ir Si Si Si Ir Ir Si Si Ir Ir Si Si Si Ir Ir Si Si Si Ir Ir Si Si Ir Ir Si Si Si Ir Ir Si Si Si Ir Ir Si Si Ir Ir Si Si Si Ir Ir Si Si Si Ir Ir Si Si Ir Ir Si Si Si Ir Ir Si Si Si Ir Ir Si Si Ir Ir Si Si Si Ir Ir Si Si Si Ir Ir Si Si Ir Ir Si Si Si Ir Ir Si Si Si Ir Ir Si Si Ir Ir Si Si Si Ir Ir Si Si Si Ir Ir Si Al V C V Al V C V Al V C V Al V C V Al V C V Al V C V Al V C V Al V C V Al V C V Al V C V Al V C V Al V C V Al V C V Al V C V Al V C V Al V C V Al V C V Al V C V Al V C V Al V C V Al V C V Al V C V Al V C V Al V C V", "substrate_atoms": 112, "positions_from_the_learned_potential_A": [[-8.31, 1.75, 7.18], [-10.16, 2.94, 8.12], [-8.31, 5.16, 8.07], [-10.16, 0.63, 8.51], [-8.31, 3.32, 9.64], [-8.31, 0.15, 10.35], [-10.15, 1.72, 10.74], [-8.31, 4.03, 11.92], [-10.15, 5.64, 12.26], [-10.15, 2.45, 13.04], [-8.3, 5.14, 14.04], [-10.15, 0.62, 14.61], [-8.3, 2.9, 14.65], [-10.15, 4.15, 15.66], [-8.3, 1.25, 16.42], [-10.15, 0.0, 17.43], [-8.3, 3.52, 17.47], [-10.15, 2.25, 18.05], [-8.3, 5.34, 19.04], [-8.3, 2.71, 19.79], [-10.15, 1.08, 20.12], [-8.3, 4.61, 21.35], [-10.15, 2.96, 21.63], [-10.14, 0.25, 22.34], [-8.34, 3.37, 23.41], [-10.15, 2.05, 23.91], [-8.42, 5.61, 24.15], [-10.17, 4.15, 24.81], [-4.62, 1.75, 7.18], [-6.46, 2.94, 8.12], [-4.62, 5.16, 8.07], [-6.47, 0.63, 8.51], [-4.62, 3.32, 9.64], [-4.62, 0.15, 10.35], [-6.46, 1.72, 10.74], [-4.61, 4.03, 11.92], [-6.46, 5.64, 12.26], [-6.46, 2.45, 13.04], [-4.61, 5.14, 14.04], [-6.46, 0.62, 14.61], [-4.61, 2.9, 14.65], [-6.46, 4.15, 15.66], [-4.61, 1.25, 16.42], [-6.46, 0.0, 17.43], [-4.61, 3.52, 17.47], [-6.46, 2.25, 18.05], [-4.61, 5.34, 19.04], [-4.61, 2.73, 19.8], [-6.46, 1.11, 20.17], [-4.63, 4.61, 21.35], [-6.45, 3.01, 21.7], [-6.54, 0.43, 22.47], [-4.63, 3.49, 23.49], [-6.53, 2.24, 24.1], [-4.63, 0.13, 23.99], [-6.41, 4.59, 24.73], [-0.93, 1.75, 7.18], [-2.77, 2.94, 8.12], [-0.93, 5.16, 8.07], [-2.78, 0.63, 8.51], [-0.93, 3.32, 9.64], [-0.92, 0.15, 10.35], [-2.77, 1.72, 10.74], [-0.92, 4.03, 11.92], [-2.77, 5.64, 12.26], [-2.77, 2.45, 13.04], [-0.92, 5.14, 14.04], [-2.77, 0.62, 14.61], [-0.92, 2.9, 14.65], [-2.77, 4.15, 15.66], [-0.92, 1.25, 16.42], [-2.77, 0.0, 17.43], [-0.92, 3.52, 17.47], [-2.77, 2.25, 18.05], [-0.92, 5.34, 19.04], [-0.92, 2.73, 19.81], [-2.77, 1.15, 20.19], [-0.92, 4.62, 21.36], [-2.77, 3.09, 21.72], [-2.77, 0.56, 22.5], [-0.9, 3.51, 23.53], [-2.77, 2.4, 24.25], [-0.93, 0.14, 24.0], [-2.79, 4.76, 24.77], [-12.0, 1.75, 7.18], [-13.85, 2.94, 8.12], [-12.0, 5.16, 8.07], [-13.85, 0.63, 8.51], [-12.0, 3.32, 9.64], [-12.0, 0.15, 10.35], [-13.84, 1.72, 10.74], [-12.0, 4.03, 11.92], [-13.84, 5.64, 12.26], [-13.84, 2.45, 13.04], [-12.0, 5.14, 14.04], [-13.84, 0.62, 14.61], [-12.0, 2.9, 14.65], [-13.84, 4.15, 15.66], [-12.0, 1.25, 16.42], [-13.84, 0.0, 17.43], [-12.0, 3.52, 17.47], [-13.84, 2.25, 18.05], [-12.0, 5.34, 19.04], [-12.0, 2.71, 19.79], [-13.84, 1.12, 20.18], [-12.0, 4.6, 21.34], [-13.86, 3.03, 21.7], [-13.77, 0.46, 22.49], [-11.96, 3.37, 23.39], [-13.77, 2.26, 24.15], [-11.88, 5.64, 24.09], [-13.87, 4.66, 24.73], [-8.48, 2.39, 37.62], [-7.67, 0.94, 35.41], [-6.86, 2.39, 34.28], [-8.5, 2.38, 33.14], [-7.69, 0.94, 30.99], [-8.46, 2.43, 28.83], [-6.83, 2.4, 27.64], [-7.65, 0.97, 26.51], [-10.94, 3.83, 37.62], [-10.13, 2.38, 35.41], [-9.32, 3.83, 34.28], [-10.96, 3.83, 33.14], [-10.15, 2.38, 30.99], [-10.99, 3.88, 28.82], [-9.32, 3.93, 27.75], [-10.11, 2.49, 26.66], [-8.48, 5.28, 37.62], [-7.67, 3.83, 35.41], [-6.86, 5.28, 34.28], [-8.5, 5.28, 33.14], [-7.69, 3.83, 30.99], [-8.48, 5.34, 28.84], [-6.86, 5.3, 27.69], [-7.71, 3.87, 26.57], [-10.94, 0.94, 37.62], [-10.13, 5.28, 35.41], [-9.32, 0.94, 34.28], [-10.96, 0.94, 33.14], [-10.15, 5.28, 30.99], [-10.97, 0.98, 28.82], [-9.27, 1.03, 27.72], [-10.14, 5.45, 26.64], [-13.4, 2.39, 37.62], [-12.59, 0.94, 35.41], [-11.78, 2.39, 34.28], [-13.42, 2.38, 33.14], [-12.61, 0.94, 30.99], [-13.43, 2.37, 28.79], [-11.78, 2.41, 27.65], [-12.61, 0.97, 26.49], [-1.1, 3.83, 37.62], [-0.29, 2.38, 35.41], [-14.24, 3.83, 34.28], [-1.12, 3.83, 33.14], [-0.3, 2.38, 30.99], [-1.08, 3.77, 28.88], [-14.24, 3.8, 27.68], [-0.35, 2.34, 26.49], [-13.4, 5.28, 37.62], [-12.59, 3.83, 35.41], [-11.78, 5.28, 34.28], [-13.42, 5.28, 33.14], [-12.61, 3.83, 30.99], [-13.42, 5.29, 28.8], [-11.8, 5.33, 27.68], [-12.59, 3.85, 26.55], [-1.1, 0.94, 37.62], [-0.29, 5.28, 35.41], [-14.24, 0.94, 34.28], [-1.12, 0.94, 33.14], [-0.3, 5.28, 30.99], [-1.09, 0.9, 28.86], [-14.24, 0.93, 27.63], [-0.38, 5.24, 26.68], [-3.56, 2.39, 37.62], [-2.75, 0.94, 35.41], [-1.93, 2.39, 34.28], [-3.58, 2.38, 33.14], [-2.76, 0.94, 30.99], [-3.6, 2.32, 28.86], [-1.91, 2.28, 27.78], [-2.73, 0.85, 26.53], [-6.02, 3.83, 37.62], [-5.21, 2.38, 35.41], [-4.39, 3.83, 34.28], [-6.04, 3.83, 33.14], [-5.23, 2.38, 30.99], [-6.05, 3.82, 28.82], [-4.42, 3.78, 27.74], [-5.17, 2.33, 26.48], [-3.56, 5.28, 37.62], [-2.75, 3.83, 35.41], [-1.93, 5.28, 34.28], [-3.58, 5.28, 33.14], [-2.76, 3.83, 30.99], [-3.59, 5.27, 28.87], [-1.96, 5.23, 27.81], [-2.74, 3.71, 26.81], [-6.02, 0.94, 37.62], [-5.21, 5.28, 35.41], [-4.39, 0.94, 34.28], [-6.04, 0.94, 33.14], [-5.23, 5.28, 30.99], [-6.04, 0.96, 28.8], [-4.38, 0.93, 27.7], [-5.15, 5.26, 26.67]], "relaxed_positions_A": [[-8.31, 1.75, 7.18], [-10.16, 2.94, 8.12], [-8.31, 5.16, 8.07], [-10.16, 0.63, 8.51], [-8.31, 3.32, 9.64], [-8.31, 0.15, 10.35], [-10.15, 1.72, 10.74], [-8.31, 4.03, 11.92], [-10.15, 5.64, 12.26], [-10.15, 2.45, 13.04], [-8.3, 5.14, 14.04], [-10.15, 0.62, 14.61], [-8.3, 2.9, 14.65], [-10.15, 4.15, 15.66], [-8.3, 1.25, 16.42], [-10.15, 0.0, 17.43], [-8.3, 3.52, 17.47], [-10.15, 2.25, 18.05], [-8.3, 5.34, 19.04], [-8.3, 2.73, 19.81], [-10.16, 1.09, 20.1], [-8.31, 4.65, 21.35], [-10.16, 2.99, 21.62], [-10.15, 0.3, 22.36], [-8.35, 3.42, 23.44], [-10.19, 2.1, 23.88], [-8.43, 5.66, 24.19], [-10.19, 4.16, 24.85], [-4.62, 1.75, 7.18], [-6.46, 2.94, 8.12], [-4.62, 5.16, 8.07], [-6.47, 0.63, 8.51], [-4.62, 3.32, 9.64], [-4.62, 0.15, 10.35], [-6.46, 1.72, 10.74], [-4.61, 4.03, 11.92], [-6.46, 5.64, 12.26], [-6.46, 2.45, 13.04], [-4.61, 5.14, 14.04], [-6.46, 0.62, 14.61], [-4.61, 2.9, 14.65], [-6.46, 4.15, 15.66], [-4.61, 1.25, 16.42], [-6.46, 0.0, 17.43], [-4.61, 3.52, 17.47], [-6.46, 2.25, 18.05], [-4.61, 5.34, 19.04], [-4.62, 2.75, 19.82], [-6.46, 1.13, 20.18], [-4.63, 4.64, 21.35], [-6.46, 3.05, 21.71], [-6.58, 0.5, 22.51], [-4.64, 3.54, 23.52], [-6.53, 2.28, 24.16], [-4.65, 0.15, 24.01], [-6.43, 4.64, 24.78], [-0.93, 1.75, 7.18], [-2.77, 2.94, 8.12], [-0.93, 5.16, 8.07], [-2.78, 0.63, 8.51], [-0.93, 3.32, 9.64], [-0.92, 0.15, 10.35], [-2.77, 1.72, 10.74], [-0.92, 4.03, 11.92], [-2.77, 5.64, 12.26], [-2.77, 2.45, 13.04], [-0.92, 5.14, 14.04], [-2.77, 0.62, 14.61], [-0.92, 2.9, 14.65], [-2.77, 4.15, 15.66], [-0.92, 1.25, 16.42], [-2.77, 0.0, 17.43], [-0.92, 3.52, 17.47], [-2.77, 2.25, 18.05], [-0.92, 5.34, 19.04], [-0.93, 2.75, 19.83], [-2.77, 1.16, 20.19], [-0.93, 4.64, 21.36], [-2.78, 3.12, 21.73], [-2.79, 0.6, 22.52], [-0.93, 3.55, 23.57], [-2.8, 2.41, 24.31], [-0.94, 0.15, 24.03], [-2.81, 4.79, 24.81], [-12.0, 1.75, 7.18], [-13.85, 2.94, 8.12], [-12.0, 5.16, 8.07], [-13.85, 0.63, 8.51], [-12.0, 3.32, 9.64], [-12.0, 0.15, 10.35], [-13.84, 1.72, 10.74], [-12.0, 4.03, 11.92], [-13.84, 5.64, 12.26], [-13.84, 2.45, 13.04], [-12.0, 5.14, 14.04], [-13.84, 0.62, 14.61], [-12.0, 2.9, 14.65], [-13.84, 4.15, 15.66], [-12.0, 1.25, 16.42], [-13.84, 0.0, 17.43], [-12.0, 3.52, 17.47], [-13.84, 2.25, 18.05], [-12.0, 5.34, 19.04], [-12.01, 2.73, 19.81], [-13.86, 1.14, 20.18], [-12.01, 4.64, 21.32], [-13.87, 3.06, 21.71], [-13.76, 0.51, 22.52], [-11.99, 3.43, 23.4], [-13.78, 2.3, 24.2], [-11.89, 5.68, 24.12], [-13.87, 4.69, 24.77], [-8.46, 2.38, 37.65], [-7.65, 0.93, 35.45], [-6.83, 2.38, 34.32], [-8.48, 2.38, 33.18], [-7.66, 0.93, 31.03], [-8.44, 2.42, 28.86], [-6.8, 2.39, 27.69], [-7.61, 0.96, 26.54], [-10.92, 3.83, 37.65], [-10.11, 2.38, 35.45], [-9.29, 3.83, 34.32], [-10.94, 3.82, 33.18], [-10.12, 2.38, 31.03], [-10.97, 3.86, 28.86], [-9.31, 3.91, 27.78], [-10.07, 2.46, 26.67], [-8.46, 5.27, 37.65], [-7.65, 3.82, 35.45], [-6.83, 5.27, 34.32], [-8.48, 5.27, 33.18], [-7.66, 3.82, 31.03], [-8.46, 5.32, 28.88], [-6.82, 5.29, 27.73], [-7.67, 3.83, 26.62], [-10.92, 0.93, 37.65], [-10.11, 5.27, 35.45], [-9.29, 0.93, 34.32], [-10.94, 0.93, 33.18], [-10.12, 5.27, 31.03], [-10.95, 0.98, 28.85], [-9.23, 1.02, 27.75], [-10.11, 5.42, 26.71], [-13.38, 2.38, 37.65], [-12.57, 0.93, 35.45], [-11.76, 2.38, 34.32], [-13.4, 2.38, 33.18], [-12.59, 0.93, 31.03], [-13.41, 2.36, 28.83], [-11.75, 2.39, 27.67], [-12.58, 0.96, 26.5], [-1.08, 3.83, 37.65], [-0.27, 2.38, 35.45], [-14.22, 3.83, 34.32], [-1.09, 3.82, 33.18], [-0.28, 2.38, 31.03], [-1.06, 3.76, 28.92], [-14.22, 3.8, 27.72], [-0.33, 2.34, 26.52], [-13.38, 5.27, 37.65], [-12.57, 3.82, 35.45], [-11.76, 5.27, 34.32], [-13.4, 5.27, 33.18], [-12.59, 3.82, 31.03], [-13.4, 5.28, 28.85], [-11.78, 5.31, 27.72], [-12.57, 3.85, 26.58], [-1.08, 0.93, 37.65], [-0.27, 5.27, 35.45], [-14.22, 0.93, 34.32], [-1.09, 0.93, 33.18], [-0.28, 5.27, 31.03], [-1.06, 0.89, 28.89], [-14.22, 0.92, 27.66], [-0.37, 5.24, 26.7], [-3.54, 2.38, 37.65], [-2.73, 0.93, 35.45], [-1.91, 2.38, 34.32], [-3.56, 2.38, 33.18], [-2.74, 0.93, 31.03], [-3.57, 2.32, 28.89], [-1.89, 2.27, 27.82], [-2.7, 0.87, 26.55], [-6.0, 3.83, 37.65], [-5.19, 2.38, 35.45], [-4.37, 3.83, 34.32], [-6.02, 3.82, 33.18], [-5.2, 2.38, 31.03], [-6.01, 3.81, 28.86], [-4.37, 3.78, 27.76], [-5.16, 2.32, 26.5], [-3.54, 5.27, 37.65], [-2.73, 3.82, 35.45], [-1.91, 5.27, 34.32], [-3.56, 5.27, 33.18], [-2.74, 3.82, 31.03], [-3.57, 5.26, 28.91], [-1.94, 5.22, 27.85], [-2.69, 3.71, 26.83], [-6.0, 0.93, 37.65], [-5.19, 5.27, 35.45], [-4.37, 0.93, 34.32], [-6.02, 0.93, 33.18], [-5.2, 5.27, 31.03], [-6.01, 0.95, 28.85], [-4.35, 0.93, 27.73], [-5.13, 5.25, 26.7]], "largest_force_eV_per_A": 0.048}, "run_times": ["structure search with the learned potential PET-MAD and D3 (208 atoms): 279 s on 16 vCPUs (Intel Xeon).", "r²SCAN+rVV10 relaxation of a slab in our DFT code, 7 runs (96 to 208 atoms): 77 to 1,114 s each on 16 vCPUs (AMD EPYC, Intel Xeon).", "r²SCAN+rVV10 single point of a slab in our DFT code, 7 runs (96 to 208 atoms): 33 to 626 s each on 16 vCPUs (AMD EPYC, Intel Xeon)."]}